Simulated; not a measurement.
{"formula": "CuCoBr4", "space_group": "I-4", "property": "electric field gradients and quadrupole couplings", "method": {"name": "r²SCAN+U+rVV10 (U = 2.3 eV on Co)", "program": "dft", "known_error": "In our tests on 74 crystals, none a known magnet or with a U, 83 quadrupole couplings lay typically 10% from the measured ones, but small ones can be far off, and in four salts with nearly degenerate d orbitals Fe's Mössbauer splittings were mostly 1.6 to 3 times too large."}, "notes": ["The gradients are for atoms at rest. Vzz is the tensor's principal value of largest size. A coupling is the size of eQVzz/h, for the isotope's tabulated quadrupole moment Q (Stone, IAEA, INDC(NDS)-0833, 2021).", "The gradients are those of the magnetic state, whose order, uneven filling of the orbitals or slight distortion can give a site a gradient or an asymmetry that the structure's symmetry forbids. Where it makes a site's atoms differ, the largest is given. An NQR line leaves out the hyperfine field of that order, which would split it.", "The remaining notes are on the crystal's structure and ground state.", "r²SCAN binds monovalent Cu in halides too weakly against divalent Cu and the metal, by 0.3 to 0.5 eV for each Cu atom in our tests against measurement. So it makes the real CuCl, CuBr and CuI unstable, and halides with less Cu too stable.", "r²SCAN+U+rVV10 can choose the wrong magnetic order, or give one to a crystal that really has none."], "caution": "Some of these results are doubtful; see the notes after them.", "structure": {"cell": {"a": 6.474, "c": 8.106}, "sites": [["Cu", "2a", 0, 0, 0], ["Co", "2c", 0, 0.5, 0.25], ["Br", "8g", 0.2243, 0.2587, 0.1086]], "relaxed_in": "r²SCAN+U+rVV10 (U = 2.3 eV on Co)", "starting_structure": "a calculated one from the Open Quantum Materials Database"}, "values": {"sites": {"Cu": {"Vzz_1e21_V_per_m2": -13.1, "asymmetry": 0.0, "Vzz_axis": "along c", "isotope": "63Cu", "quadrupole_coupling_size_MHz": 69.5, "highest_NQR_line_MHz": 34.7}, "Co": {"Vzz_1e21_V_per_m2": 3.61, "asymmetry": 0.0, "isotope": "59Co", "quadrupole_coupling_size_MHz": 36.7, "highest_NQR_line_MHz": 7.86}, "Br": {"Vzz_1e21_V_per_m2": -24.2, "asymmetry": 0.9, "isotope": "79Br", "quadrupole_coupling_size_MHz": 181, "highest_NQR_line_MHz": 102}}}, "ground_state": {"method": "r²SCAN+U+rVV10", "program": "dft", "energy_above_hull_meV_per_atom": 77, "magnetic_order": "ferrimagnetic"}, "notes_on_the_results": {"notes": ["By Löwdin's projections, Cu's d orbitals hold 9.50 electrons, and dxy + dx²−y² − (dxz + dyz)/2 − dz² is −0.45, with z along the axis of Vzz. These counts move charge from anions to cations, so they compare only between sites with like neighbours, and to about 0.03 electron. A positive imbalance makes Vzz more positive, but uneven p orbitals, which aren't counted, often outweigh it.", "Where the asymmetry is near 1, Vzz's sign and axis say little.", "The remaining notes are on the crystal's structure and ground state.", "The crystal's relaxation moved far from the starting structure.", "The electrons with a U may settle in several states, and this is the lowest that a search found in this cell.", "The crystal has moments on Cu, which has no U, and in our tests on such compounds the gap in r²SCAN+U+rVV10 was typically a third of HSE06's."]}, "run_times": {"this_property": ["r²SCAN+U+rVV10 single point with electric field gradients (6 atoms, 256 k-points, spin-polarised): 56 s on 4 vCPUs (Intel Xeon).", "r²SCAN+U+rVV10 single point (6 atoms, 256 k-points, spin-polarised): 79 s on 4 vCPUs (Intel Xeon).", "Together these used 9.0 vCPU-minutes."]}}